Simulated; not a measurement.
{"formula": "SmNi9In2", "space_group": "P4/mbm", "property": "Bader charges", "method": {"name": "r²SCAN, with Bader's analysis of the density", "program": "our DFT code", "known_error": "In our tests on ten compounds of lanthanides with 4f in the core, our DFT code's charge on the lanthanide was 0.03 to 0.08 e higher than VASP's, and no other element's differed by more."}, "notes": ["Sites are numbered by element in the order of the structure's list, and are given only where an element's atoms differ by 0.05 e or more.", "A Bader charge is not an oxidation state: in a salt it's usually smaller, and in an alloy it also counts how the atoms share the space.", "Our own script averages the atoms' charges, and gives any maximum of the density on a bond between two like atoms of a non-metal or metalloid to those atoms.", "Electrons between the atoms, as in an electride, count as an atom's unless the density has a maximum there.", "The remaining notes are on the crystal's structure and ground state.", "Sm is calculated as trivalent, with its 4f electrons held in the core, so their moment and levels are left out. Its PAW file is pslibrary's, regenerated with an added f projector that was set by agreement with VASP.", "r²SCAN can give a metal moments that are too large, or that the real one lacks, and can choose the wrong order."], "structure": {"cell": {"a": 8.168, "c": 4.862}, "sites": [["Sm", "2a", 0, 0, 0], ["Ni", "2c", 0, 0.5, 0.5], ["Ni", "8j", 0.0653, 0.2077, 0.5], ["Ni", "8k", 0.176, 0.676, 0.2528], ["In", "4g", 0.3756, 0.8756, 0]], "relaxed_in": "r²SCAN", "starting_structure": "a calculated one from the Materials Project"}, "values": {"mean_charges_e": {"Sm": 1.57, "Ni": -0.26, "In": 0.4}, "charges_of_unlike_sites_e": {"Ni1": -0.16, "Ni2": -0.22, "Ni3": -0.34}, "mean_basin_volumes_Å3": {"Sm": 17.1, "Ni": 12.5, "In": 16.2}}, "ground_state": {"method": "r²SCAN", "program": "our DFT code", "energy_above_hull_meV_per_atom": 0, "magnetic_order_without_4f_moments": "antiferromagnetic"}, "run_times": {"this_property": ["Our DFT code, r²SCAN single point with Bader charges (48 atoms, 150 k-points, spin-polarised): 3.4 min on 16 vCPUs (Intel Xeon)."]}}